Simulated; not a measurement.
{"series": "the step X–H + H₂O → X–OH + H₂ (X is the site's own atom), at the dangling bonds in a stack of SiO₂ on Si(110)", "what_changes": "the site", "about": "These values are gathered from the members' own records, and the series may have further members that aren't given here. A pair of members is compared in the methods that have both. The methods disagree on it if two put it in opposite orders, each by more than any stated margin, and it's otherwise too close to tell if one is within that margin. Signs are counted likewise. A percentage is null where the mean size is within the margin. Agreement between methods doesn't show that they're right.", "quantities": [{"quantity": "the barrier from the start, in eV", "methods_and_checks": ["Plane-wave PAW DFT, with waves that fade out about a cutoff of 510 eV and end at 561, the one k-point (¼, ¼, ¼) and 0.01 eV of Gaussian smearing. A learned potential proposed each route, and r²SCAN and HSE06 each relaxed its ends and its elastic band, unless a member's note says otherwise. The other hybrids are single points on HSE06's path, and the other functionals on r²SCAN's. Each member has its own lowest route, so the partner atoms can differ, as well as what the series changes. A route has a start and an end. Each is this route's own local minimum, with the reactants or the products side by side, and their lowest form can lie well under it. Against 10 measured activation energies of H₂'s reaction with dangling bonds and of the H's loss, with zero-point terms, HSE06 was 0.35 eV off on average (16% of their size). That missed our marks, but beat predicting no change between like cases. The others' mean misses were: HISS 0.36 eV (17%), r²SCAN 0.39 eV (18%). At the Si and Ge of a channel, its barriers counted from H₂ in the gas were on average 0.33 eV too low (21%), and its energies to free an H atom 0.48 eV too high (18%). Some of the measured barriers count from H₂ dissolved in the oxide, which could move that first error by 0.1 eV (6%) either way. Those are all in Si, SiGe, SiC or SiO₂, and no other material's, passivant's or step's energy was checked."], "members": [{"member": "a dangling bond on Si, backed by three O, at H127, 4.3 Å into the amorphous SiO₂ from interface 2, Si(110) under SiO₂", "note": "In HSE06 and r²SCAN an atom over 5 Å away moves by over 0.4 Å between the ends, so the energies may include a change in the stack itself. In r²SCAN another route's start, with the reactants placed otherwise, lies 0.51 eV under this one's, so the barrier from there is that much higher.", "HSE06": 0.9, "HISS": 1.02, "r²SCAN": 0.88, "r²SCAN+rVV10": 0.87, "RPBE": 0.79}, {"member": "a dangling bond on Si, backed by two O and one Si, at H123, 1.4 Å into the amorphous SiO₂ from interface 1, Si(110) under SiO₂", "note": "In r²SCAN another route's end, with the products placed otherwise, lies 0.54 eV under this one's, so the barrier from there is that much higher.", "HSE06": 1.74, "HISS": 1.89, "r²SCAN": 1.66, "r²SCAN+rVV10": 1.65, "RPBE": 1.67}], "agreement": {"margin": 0.05, "all methods": {"on_each_member's_sign": {"agree": 2, "disagree": 0}, "on_each_pair's_order": {"agree": 1, "disagree": 0}}, "HISS against HSE06": {"on_each_member's_sign": {"agree": 2, "disagree": 0}, "on_each_pair's_order": {"agree": 1, "disagree": 0}, "mean_difference": 0.135, "mean_absolute_difference_as_percent_of_the_mean_size": 10.2, "mean_absolute_difference_in_changes_between_members_as_percent_of_their_mean_size": 3.6}, "r²SCAN against HSE06": {"on_each_member's_sign": {"agree": 2, "disagree": 0}, "on_each_pair's_order": {"agree": 1, "disagree": 0}, "mean_difference": -0.05, "mean_absolute_difference_as_percent_of_the_mean_size": 3.8, "mean_absolute_difference_in_changes_between_members_as_percent_of_their_mean_size": 7.1}, "r²SCAN+rVV10 against HSE06": {"on_each_member's_sign": {"agree": 2, "disagree": 0}, "on_each_pair's_order": {"agree": 1, "disagree": 0}, "mean_difference": -0.06, "mean_absolute_difference_as_percent_of_the_mean_size": 4.5, "mean_absolute_difference_in_changes_between_members_as_percent_of_their_mean_size": 7.1}, "RPBE against HSE06": {"on_each_member's_sign": {"agree": 2, "disagree": 0}, "on_each_pair's_order": {"agree": 1, "disagree": 0}, "mean_difference": -0.09, "mean_absolute_difference_as_percent_of_the_mean_size": 6.8, "mean_absolute_difference_in_changes_between_members_as_percent_of_their_mean_size": 4.8}}}, {"quantity": "the reverse barrier, in eV", "methods_and_checks": ["Plane-wave PAW DFT, with waves that fade out about a cutoff of 510 eV and end at 561, the one k-point (¼, ¼, ¼) and 0.01 eV of Gaussian smearing. A learned potential proposed each route, and r²SCAN and HSE06 each relaxed its ends and its elastic band, unless a member's note says otherwise. The other hybrids are single points on HSE06's path, and the other functionals on r²SCAN's. Each member has its own lowest route, so the partner atoms can differ, as well as what the series changes. A route has a start and an end. Each is this route's own local minimum, with the reactants or the products side by side, and their lowest form can lie well under it. Against 10 measured activation energies of H₂'s reaction with dangling bonds and of the H's loss, with zero-point terms, HSE06 was 0.35 eV off on average (16% of their size). That missed our marks, but beat predicting no change between like cases. The others' mean misses were: HISS 0.36 eV (17%), r²SCAN 0.39 eV (18%). At the Si and Ge of a channel, its barriers counted from H₂ in the gas were on average 0.33 eV too low (21%), and its energies to free an H atom 0.48 eV too high (18%). Some of the measured barriers count from H₂ dissolved in the oxide, which could move that first error by 0.1 eV (6%) either way. Those are all in Si, SiGe, SiC or SiO₂, and no other material's, passivant's or step's energy was checked."], "members": [{"member": "a dangling bond on Si, backed by three O, at H127, 4.3 Å into the amorphous SiO₂ from interface 2, Si(110) under SiO₂", "note": "In HSE06 and r²SCAN an atom over 5 Å away moves by over 0.4 Å between the ends, so the energies may include a change in the stack itself. In r²SCAN another route's start, with the reactants placed otherwise, lies 0.51 eV under this one's, so the barrier from there is that much higher.", "HSE06": 2.11, "HISS": 2.3, "r²SCAN": 2.14, "r²SCAN+rVV10": 2.12, "RPBE": 1.99}, {"member": "a dangling bond on Si, backed by two O and one Si, at H123, 1.4 Å into the amorphous SiO₂ from interface 1, Si(110) under SiO₂", "note": "In r²SCAN another route's end, with the products placed otherwise, lies 0.54 eV under this one's, so the barrier from there is that much higher.", "HSE06": 1.77, "HISS": 1.98, "r²SCAN": 1.75, "r²SCAN+rVV10": 1.74, "RPBE": 1.48}], "agreement": {"margin": 0.05, "all methods": {"on_each_member's_sign": {"agree": 2, "disagree": 0}, "on_each_pair's_order": {"agree": 1, "disagree": 0}}, "HISS against HSE06": {"on_each_member's_sign": {"agree": 2, "disagree": 0}, "on_each_pair's_order": {"agree": 1, "disagree": 0}, "mean_difference": 0.2, "mean_absolute_difference_as_percent_of_the_mean_size": 10.3, "mean_absolute_difference_in_changes_between_members_as_percent_of_their_mean_size": 5.9}, "r²SCAN against HSE06": {"on_each_member's_sign": {"agree": 2, "disagree": 0}, "on_each_pair's_order": {"agree": 1, "disagree": 0}, "mean_difference": 0.005, "mean_absolute_difference_as_percent_of_the_mean_size": 1.3, "mean_absolute_difference_in_changes_between_members_as_percent_of_their_mean_size": 14.7}, "r²SCAN+rVV10 against HSE06": {"on_each_member's_sign": {"agree": 2, "disagree": 0}, "on_each_pair's_order": {"agree": 1, "disagree": 0}, "mean_difference": -0.01, "mean_absolute_difference_as_percent_of_the_mean_size": 1.0, "mean_absolute_difference_in_changes_between_members_as_percent_of_their_mean_size": 11.8}, "RPBE against HSE06": {"on_each_member's_sign": {"agree": 2, "disagree": 0}, "on_each_pair's_order": {"agree": 1, "disagree": 0}, "mean_difference": -0.205, "mean_absolute_difference_as_percent_of_the_mean_size": 10.6, "mean_absolute_difference_in_changes_between_members_as_percent_of_their_mean_size": 50.0}}}, {"quantity": "the reaction energy, in eV", "methods_and_checks": ["Plane-wave PAW DFT, with waves that fade out about a cutoff of 510 eV and end at 561, the one k-point (¼, ¼, ¼) and 0.01 eV of Gaussian smearing. A learned potential proposed each route, and r²SCAN and HSE06 each relaxed its ends and its elastic band, unless a member's note says otherwise. The other hybrids are single points on HSE06's path, and the other functionals on r²SCAN's. Each member has its own lowest route, so the partner atoms can differ, as well as what the series changes. A route has a start and an end. Each is this route's own local minimum, with the reactants or the products side by side, and their lowest form can lie well under it. Against 10 measured activation energies of H₂'s reaction with dangling bonds and of the H's loss, with zero-point terms, HSE06 was 0.35 eV off on average (16% of their size). That missed our marks, but beat predicting no change between like cases. The others' mean misses were: HISS 0.36 eV (17%), r²SCAN 0.39 eV (18%). At the Si and Ge of a channel, its barriers counted from H₂ in the gas were on average 0.33 eV too low (21%), and its energies to free an H atom 0.48 eV too high (18%). Some of the measured barriers count from H₂ dissolved in the oxide, which could move that first error by 0.1 eV (6%) either way. Those are all in Si, SiGe, SiC or SiO₂, and no other material's, passivant's or step's energy was checked."], "members": [{"member": "a dangling bond on Si, backed by three O, at H127, 4.3 Å into the amorphous SiO₂ from interface 2, Si(110) under SiO₂", "note": "In HSE06 and r²SCAN an atom over 5 Å away moves by over 0.4 Å between the ends, so the energies may include a change in the stack itself. In r²SCAN another route's start, with the reactants placed otherwise, lies 0.51 eV under this one's, so the barrier from there is that much higher.", "HSE06": -1.21, "HISS": -1.28, "r²SCAN": -1.26, "r²SCAN+rVV10": -1.25, "RPBE": -1.2}, {"member": "a dangling bond on Si, backed by two O and one Si, at H123, 1.4 Å into the amorphous SiO₂ from interface 1, Si(110) under SiO₂", "note": "In r²SCAN another route's end, with the products placed otherwise, lies 0.54 eV under this one's, so the barrier from there is that much higher.", "HSE06": -0.03, "HISS": -0.1, "r²SCAN": -0.09, "r²SCAN+rVV10": -0.09, "RPBE": 0.19}], "agreement": {"margin": 0.05, "all methods": {"on_each_member's_sign": {"agree": 1, "disagree": 1}, "on_each_pair's_order": {"agree": 1, "disagree": 0}}, "HISS against HSE06": {"on_each_member's_sign": {"agree": 1, "disagree": 0, "too_close_to_tell": 1}, "on_each_pair's_order": {"agree": 1, "disagree": 0}, "mean_difference": -0.07, "mean_absolute_difference_as_percent_of_the_mean_size": 11.3, "mean_absolute_difference_in_changes_between_members_as_percent_of_their_mean_size": 0.0}, "r²SCAN against HSE06": {"on_each_member's_sign": {"agree": 1, "disagree": 0, "too_close_to_tell": 1}, "on_each_pair's_order": {"agree": 1, "disagree": 0}, "mean_difference": -0.055, "mean_absolute_difference_as_percent_of_the_mean_size": 8.9, "mean_absolute_difference_in_changes_between_members_as_percent_of_their_mean_size": 0.8}, "r²SCAN+rVV10 against HSE06": {"on_each_member's_sign": {"agree": 1, "disagree": 0, "too_close_to_tell": 1}, "on_each_pair's_order": {"agree": 1, "disagree": 0}, "mean_difference": -0.05, "mean_absolute_difference_as_percent_of_the_mean_size": 8.1, "mean_absolute_difference_in_changes_between_members_as_percent_of_their_mean_size": 1.7}, "RPBE against HSE06": {"on_each_member's_sign": {"agree": 1, "disagree": 0, "too_close_to_tell": 1}, "on_each_pair's_order": {"agree": 1, "disagree": 0}, "mean_difference": 0.115, "mean_absolute_difference_as_percent_of_the_mean_size": 18.5, "mean_absolute_difference_in_changes_between_members_as_percent_of_their_mean_size": 17.8}}}, {"quantity": "the top's height over the separated reactants, with the site neutral, any molecule in the gas and any carrier at the band edge of Si, in eV", "methods_and_checks": ["Plane-wave PAW DFT, with waves that fade out about a cutoff of 510 eV and end at 561, the one k-point (¼, ¼, ¼) and 0.01 eV of Gaussian smearing. A learned potential proposed each route, and r²SCAN and HSE06 each relaxed its ends and its elastic band, unless a member's note says otherwise. The other hybrids are single points on HSE06's path, and the other functionals on r²SCAN's. Each member has its own lowest route, so the partner atoms can differ, as well as what the series changes. A route has a start and an end. Each is this route's own local minimum, with the reactants or the products side by side, and their lowest form can lie well under it. Against 10 measured activation energies of H₂'s reaction with dangling bonds and of the H's loss, with zero-point terms, HSE06 was 0.35 eV off on average (16% of their size). That missed our marks, but beat predicting no change between like cases. The others' mean misses were: HISS 0.36 eV (17%), r²SCAN 0.39 eV (18%). At the Si and Ge of a channel, its barriers counted from H₂ in the gas were on average 0.33 eV too low (21%), and its energies to free an H atom 0.48 eV too high (18%). Some of the measured barriers count from H₂ dissolved in the oxide, which could move that first error by 0.1 eV (6%) either way. Those are all in Si, SiGe, SiC or SiO₂, and no other material's, passivant's or step's energy was checked."], "members": [{"member": "a dangling bond on Si, backed by three O, at H127, 4.3 Å into the amorphous SiO₂ from interface 2, Si(110) under SiO₂", "note": "In HSE06 and r²SCAN an atom over 5 Å away moves by over 0.4 Å between the ends, so the energies may include a change in the stack itself. In r²SCAN another route's start, with the reactants placed otherwise, lies 0.51 eV under this one's, so the barrier from there is that much higher.", "HSE06": 1.47, "HISS": 1.52, "r²SCAN": 1.22, "r²SCAN+rVV10": 1.01, "RPBE": 1.91}, {"member": "a dangling bond on Si, backed by two O and one Si, at H123, 1.4 Å into the amorphous SiO₂ from interface 1, Si(110) under SiO₂", "note": "In r²SCAN another route's end, with the products placed otherwise, lies 0.54 eV under this one's, so the barrier from there is that much higher.", "HSE06": 1.51, "HISS": 1.6, "r²SCAN": 1.23, "r²SCAN+rVV10": 1.03, "RPBE": 1.86}], "agreement": {"margin": 0.05, "all methods": {"on_each_member's_sign": {"agree": 2, "disagree": 0}, "on_each_pair's_order": {"agree": 0, "disagree": 0, "too_close_to_tell": 1}}, "HISS against HSE06": {"on_each_member's_sign": {"agree": 2, "disagree": 0}, "on_each_pair's_order": {"agree": 0, "disagree": 0, "too_close_to_tell": 1}, "mean_difference": 0.07, "mean_absolute_difference_as_percent_of_the_mean_size": 4.7, "mean_absolute_difference_in_changes_between_members_as_percent_of_their_mean_size": null}, "r²SCAN against HSE06": {"on_each_member's_sign": {"agree": 2, "disagree": 0}, "on_each_pair's_order": {"agree": 0, "disagree": 0, "too_close_to_tell": 1}, "mean_difference": -0.265, "mean_absolute_difference_as_percent_of_the_mean_size": 17.8, "mean_absolute_difference_in_changes_between_members_as_percent_of_their_mean_size": null}, "r²SCAN+rVV10 against HSE06": {"on_each_member's_sign": {"agree": 2, "disagree": 0}, "on_each_pair's_order": {"agree": 0, "disagree": 0, "too_close_to_tell": 1}, "mean_difference": -0.47, "mean_absolute_difference_as_percent_of_the_mean_size": 31.5, "mean_absolute_difference_in_changes_between_members_as_percent_of_their_mean_size": null}, "RPBE against HSE06": {"on_each_member's_sign": {"agree": 2, "disagree": 0}, "on_each_pair's_order": {"agree": 0, "disagree": 0, "too_close_to_tell": 1}, "mean_difference": 0.395, "mean_absolute_difference_as_percent_of_the_mean_size": 26.5, "mean_absolute_difference_in_changes_between_members_as_percent_of_their_mean_size": null}}}]}